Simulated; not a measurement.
{"subject": "A step of wet etching: the Si–C bond of Si(OH)₃–C≡CH, attacked in water by OH⁻, with 3 further water molecules", "context": "The cluster is a free molecule that stands for one site of a low-k film, as made or after a plasma, with no lattice to hold it. The etchant is met in TMAH, KOH and ammonia baths. Clusters and etchants are crossed systematically, so this needn't be a workable etch, and one step's rate isn't a film's etch rate.", "cluster_smiles": "C#[C:2][Si:1](O)(O)O", "etchant_smiles": "[OH-:3]", "numbered_atoms": "1 is the centre, 2 leaves it, and 3 or an atom like it attacks. Protons on N, O, S and halogens are free to move, so the names are of the starting forms.", "total_charge": -1, "method": {"search": "A learned potential (OrbMol-v2), with a correction for the solvent that we fitted to DFT, searched at random for the complexes, intermediates and saddles, with protons passing directly or by way of the other molecules. It kept only paths on which the named etchant breaks the named bond, though a water may bind the centre too, and which leave the cluster's other bonds whole. So an attack by another of the molecules, on another bond or on a capping group may be faster. Most of that search ran on a quicker network that we taught to copy the potential, which then refined the lowest. All structures are closed shells, so no path by way of radicals, or of the solid's own electrons and holes, was searched.", "structures_and_vibrations": "B3LYP-D4 in PySCF, in a C-PCM continuum of water with SMD's radii (but at least 2 Å for metals), then converged the lowest candidates, followed each saddle downhill to both its ends by relaxations in short steps, and gave the vibrations, by differences of its forces. Its basis is def2-SVP on H to F, and def2-TZVP on heavier atoms without the main groups' f functions, with diffuse functions on N, chalcogens and halogens. Every structure, vibration and energy here is from DFT or beyond. ", "energies": "Final energies are single points by PySCF, in the def2-TZVPD basis with density fitting, in SMD's continuum of water at 25 °C, with SMD18's radii for Br and I and at least 2 Å for each metal. Elements past Kr have def2's scalar-relativistic core potentials, and there is no other relativity, no spin–orbit coupling and no counterpoise correction. The second continuum is C-PCM, with 1.2 times the van der Waals radii (1.32 Å for H, and at least 2.4 Å for metals) and no surface tensions. The values in a vacuum are on the same structures. There most ions with two or more negative charges don't bind their last electrons, which only the basis holds in. CCSD(T) is a composite estimate of its basis limit in a vacuum, with ωB97M-V's solvation energy added: Hartree–Fock in quadruple zeta, MP2's correlation extrapolated from triple and quadruple zeta (both by PySCF), and Psi4's DLPNO-CCSD(T) less its local MP2 in triple zeta, with its normal cut-offs, but for a tight one on pairs and looser ones on triples. The bases are jun-cc-pV(n+d)Z for H, B to F and Al to Cl, cc-pwCVnZ for the d block, and aug-cc-pwCVnZ less its highest diffuse shell for the heavier p block, with core potentials from Cu on. The d block's outer cores and the heavier p block's d shells are correlated, and other cores are frozen. On 14 small reactions of ours, the local approximation was 0.014 eV (0.6% of their mean size) from canonical CCSD(T) on average, and at most 0.04 eV (3%), and bound every complex a little too weakly.", "charges_and_bond_orders": "Charges, Wiberg's bond orders (both in intrinsic atomic orbitals) and frontier levels are ωB97M-V's in SMD. Atoms are numbered by their lines in that point's own structure, and angles are in degrees.", "free_energies": "A free energy adds to each method's energy the zero-point and thermal terms of a rigid rotor and harmonic oscillator, with Grimme's free-rotor entropy for soft modes, at 1 mol/L. Each state is the lowest arrangement that was found for it, with no symmetry number or entropy of conformers, so values are for one bond. Changes of conformer and of hydrogen bonds, the moves of protons away from an intermediate's centre or within the reactants' and products' complexes, and a metal's uptake of water are all taken to be fast.", "barriers_and_rates": "The barrier is the largest rise in free energy along the path, from the separate reactants, their complex, or any intermediate that is reached before that rise's top. B3LYP-D4, with estimated thermal terms, judges which minima off the path are so reached. But where such a minimum seemed deep enough to raise the barrier, and its way in lay within about 30 kJ/mol of that top, ωB97M-V at 25 °C settles it for all methods. Every method's barrier is along the path that is lowest by ωB97M-V, which needn't be its own lowest. Rates are Eyring's, with no tunnelling or recrossing. The continuum is that of pure water at 25 °C at every temperature, which is a rough stand-in for a hot or concentrated bath, and its own entropy is counted in the energy. Bringing molecules together costs a gas's entropy here, so a barrier from the separate reactants probably grows too fast with temperature, by roughly 15 kJ/mol in 100 K, and these rates give no reliable activation energy."}, "known_errors": "These calculations missed their check against measurements, in every method. On 31 measured rates of molecules in water, ωB97M-V's barriers are 13 kJ/mol (17%) off on average, which is over a hundredfold in rate. It orders 49 of 53 clearly different pairs of molecules' rates rightly, but its differences are about as far off as the measured ones are large. Against 19 etch rates of Si, Ge and their compounds, each taken as one site's barrier, it's 27 kJ/mol (30%) off, and orders only 16 of 21 clear pairs rightly, so it doesn't predict selectivities. Its 22 activation energies are 30 kJ/mol (51%) too low on average. No molecule tested an oxidation, fluoride's attack on Si, or any bond of Si or Ge but Si–O, and nothing tested HfO₂, ZrO₂, a low-k film or any III–V compound but AlN. Water's own path also runs in such a bath, so a barrier above water's doesn't mean that this etchant slows the step. In our own tests, three new searches in place of the one, with an earlier and less thorough way of following them up, moved 102 barriers by 4 kJ/mol (6%) on average, 13 of them by over 10, and by at most 26. Converging and vibrating the structures again in a triple-zeta basis on every atom moved 21 smaller cases' barriers by 1.2 kJ/mol (1.4%) on average, and by at most 4. The forces leave out the grid's response. Adding it, on a finer grid, moved 34 structures' free energies by 0.3 kJ/mol on average (0.4% of a typical barrier), and by at most 3.", "separate_reactants": {"about": "The zero of every level is the cluster alone at 1 mol/L, and the etchant together with its waters at 1 mol/L, each in the continuum.", "cluster": {"centre": "Si3", "centre's_charge": 1.88, "centre's_neighbours": [{"atoms": "Si3–C2", "group": "C(C), which leaves", "length_ang": 1.821, "bond_order": 0.73, "charge": -0.52}, {"atoms": "Si3–O4", "group": "OH", "length_ang": 1.633, "bond_order": 0.76, "charge": -0.91, "hydrogen_bonds_accepted": 0, "angle_from_the_leaving_atom": 111}, {"atoms": "Si3–O5", "group": "OH", "length_ang": 1.633, "bond_order": 0.76, "charge": -0.91, "hydrogen_bonds_accepted": 0, "angle_from_the_leaving_atom": 111}, {"atoms": "Si3–O6", "group": "OH", "length_ang": 1.633, "bond_order": 0.76, "charge": -0.91, "hydrogen_bonds_accepted": 0, "angle_from_the_leaving_atom": 111}], "highest_filled_eV": -10.763, "lowest_empty_eV": 0.729}, "etchant_with_its_waters": {"molecules": "OH⁻ + 3 H₂O", "highest_filled_eV": -9.85}}, "mechanism": "associative: the centre takes a new group, and the bond breaks afterwards", "lowest_path_found": [{"point": "the reactants' complex", "molecules": "SiC₂H₃O₃⁻ + 4 H₂O", "free_energy_at_25_C_kJ_per_mol": {"ωB97M-V": -21.1, "PBE0-D3(BJ)": -24.0, "r²SCAN-D4": -26.7, "LC-ωPBE-D3(BJ)": -16.0, "CCSD(T)": -22.0, "ωB97M-V in C-PCM": -27.0}, "energy_without_thermal_terms_by_ωB97M-V_kJ_per_mol": -92.2, "centre": "Si3", "centre's_charge": 1.79, "centre's_neighbours": [{"atoms": "Si3–C2", "group": "C(C), which leaves", "length_ang": 1.854, "bond_order": 0.68, "charge": -0.5}, {"atoms": "Si3–O4", "group": "OH", "length_ang": 1.65, "bond_order": 0.73, "charge": -0.95, "hydrogen_bonds_accepted": 0, "angle_from_the_leaving_atom": 107}, {"atoms": "Si3–O5", "group": "OH", "length_ang": 1.652, "bond_order": 0.72, "charge": -0.95, "hydrogen_bonds_accepted": 0, "angle_from_the_leaving_atom": 107}, {"atoms": "Si3–O6", "group": "O", "length_ang": 1.589, "bond_order": 0.95, "charge": -1.08, "hydrogen_bonds_accepted": 2, "angle_from_the_leaving_atom": 110}]}, {"point": "saddle 1", "what": "Between the two ends of its descents, Si3–O10 forms and H13 moves from O10 to O5.", "unstable_mode_per_cm": "211i", "that_mode_mostly_changes": ["Si3–O10"], "free_energy_at_25_C_kJ_per_mol": {"ωB97M-V": 34.1, "PBE0-D3(BJ)": 40.1, "r²SCAN-D4": 34.1, "LC-ωPBE-D3(BJ)": 41.9, "CCSD(T)": 37.5, "ωB97M-V in C-PCM": 27.9}, "energy_without_thermal_terms_by_ωB97M-V_kJ_per_mol": -43.6, "centre": "Si3", "centre's_charge": 1.77, "centre's_neighbours": [{"atoms": "Si3–C2", "group": "C(C), which leaves", "length_ang": 1.864, "bond_order": 0.71, "charge": -0.45}, {"atoms": "Si3–O4", "group": "OH", "length_ang": 1.656, "bond_order": 0.74, "charge": -0.91, "hydrogen_bonds_accepted": 0, "angle_from_the_leaving_atom": 99}, {"atoms": "Si3–O5", "group": "OH", "length_ang": 1.656, "bond_order": 0.73, "charge": -0.91, "hydrogen_bonds_accepted": 0, "angle_from_the_leaving_atom": 97}, {"atoms": "Si3–O6", "group": "OH", "length_ang": 1.653, "bond_order": 0.72, "charge": -0.91, "hydrogen_bonds_accepted": 1, "angle_from_the_leaving_atom": 100}, {"atoms": "Si3–O10", "group": "OH", "length_ang": 2.365, "bond_order": 0.21, "charge": -0.91, "hydrogen_bonds_accepted": 2, "angle_from_the_leaving_atom": 177}]}, {"point": "intermediate 1", "what": "an adduct", "molecules": "SiC₂H₅O₄⁻ + 3 H₂O", "free_energy_at_25_C_kJ_per_mol": {"ωB97M-V": -4.1, "PBE0-D3(BJ)": 3.6, "r²SCAN-D4": 0.7, "LC-ωPBE-D3(BJ)": 3.1, "CCSD(T)": -3.4, "ωB97M-V in C-PCM": -7.4}, "energy_without_thermal_terms_by_ωB97M-V_kJ_per_mol": -89.0, "centre": "Si3", "centre's_charge": 1.76, "centre's_neighbours": [{"atoms": "Si3–C2", "group": "C(C), which leaves", "length_ang": 1.948, "bond_order": 0.64, "charge": -0.44}, {"atoms": "Si3–O4", "group": "OH", "length_ang": 1.704, "bond_order": 0.64, "charge": -0.89, "hydrogen_bonds_accepted": 1, "angle_from_the_leaving_atom": 91}, {"atoms": "Si3–O5", "group": "OH", "length_ang": 1.695, "bond_order": 0.68, "charge": -0.93, "hydrogen_bonds_accepted": 0, "angle_from_the_leaving_atom": 89}, {"atoms": "Si3–O6", "group": "OH", "length_ang": 1.709, "bond_order": 0.64, "charge": -0.89, "hydrogen_bonds_accepted": 1, "angle_from_the_leaving_atom": 91}, {"atoms": "Si3–O7", "group": "OH", "length_ang": 1.772, "bond_order": 0.54, "charge": -0.9, "hydrogen_bonds_accepted": 1, "angle_from_the_leaving_atom": 178}]}, {"point": "saddle 2", "what": "Between the two ends of its descents, Si3–C2 breaks and H13 moves from O5 to C2.", "unstable_mode_per_cm": "181i", "that_mode_mostly_changes": ["C2–Si3"], "free_energy_at_25_C_kJ_per_mol": {"ωB97M-V": 14.7, "PBE0-D3(BJ)": 25.1, "r²SCAN-D4": 23.9, "LC-ωPBE-D3(BJ)": 30.9, "CCSD(T)": 20.0, "ωB97M-V in C-PCM": 9.4}, "energy_without_thermal_terms_by_ωB97M-V_kJ_per_mol": -63.0, "centre": "Si3", "centre's_charge": 1.87, "centre's_neighbours": [{"atoms": "Si3–C2", "group": "C(C), which leaves", "length_ang": 2.584, "bond_order": 0.25, "charge": -0.55}, {"atoms": "Si3–O4", "group": "OH", "length_ang": 1.656, "bond_order": 0.71, "charge": -0.96, "hydrogen_bonds_accepted": 0, "angle_from_the_leaving_atom": 178}, {"atoms": "Si3–O5", "group": "OH", "length_ang": 1.669, "bond_order": 0.68, "charge": -0.89, "hydrogen_bonds_accepted": 1, "angle_from_the_leaving_atom": 80}, {"atoms": "Si3–O6", "group": "OH", "length_ang": 1.654, "bond_order": 0.73, "charge": -0.92, "hydrogen_bonds_accepted": 0, "angle_from_the_leaving_atom": 81}, {"atoms": "Si3–O7", "group": "OH", "length_ang": 1.669, "bond_order": 0.68, "charge": -0.89, "hydrogen_bonds_accepted": 1, "angle_from_the_leaving_atom": 80}]}, {"point": "the products' complex", "molecules": "SiH₃O₄⁻ + C₂H₂ + 3 H₂O", "free_energy_at_25_C_kJ_per_mol": {"ωB97M-V": -69.7, "PBE0-D3(BJ)": -60.8, "r²SCAN-D4": -67.8, "LC-ωPBE-D3(BJ)": -63.3, "CCSD(T)": -67.7, "ωB97M-V in C-PCM": -66.0}, "energy_without_thermal_terms_by_ωB97M-V_kJ_per_mol": -137.2, "centre": "Si3", "centre's_charge": 1.88, "centre's_neighbours": [{"atoms": "Si3–C2", "group": "CH(C), which leaves", "length_ang": 3.986, "bond_order": 0, "charge": -0.24}, {"atoms": "Si3–O4", "group": "OH", "length_ang": 1.666, "bond_order": 0.69, "charge": -0.94, "hydrogen_bonds_accepted": 0}, {"atoms": "Si3–O5", "group": "O", "length_ang": 1.586, "bond_order": 0.97, "charge": -1.1, "hydrogen_bonds_accepted": 2}, {"atoms": "Si3–O6", "group": "OH", "length_ang": 1.664, "bond_order": 0.69, "charge": -0.93, "hydrogen_bonds_accepted": 0}, {"atoms": "Si3–O7", "group": "OH", "length_ang": 1.653, "bond_order": 0.71, "charge": -0.95, "hydrogen_bonds_accepted": 0}]}], "barrier": {"at_25_C_kJ_per_mol": {"ωB97M-V": 55.1, "PBE0-D3(BJ)": 64.0, "r²SCAN-D4": 60.8, "LC-ωPBE-D3(BJ)": 57.9, "CCSD(T)": 59.5, "ωB97M-V in C-PCM": 54.8}, "range_over_the_methods_kJ_per_mol": 9.2, "that_range_as_percent_of_ωB97M-V's_barrier": 17, "by_ωB97M-V_it_runs": "from the reactants' complex to saddle 1", "its_parts_by_ωB97M-V_kJ_per_mol": {"energy_in_a_vacuum": 46.8, "the_continuum": 1.7, "zero_point_energy": -1.0, "thermal_enthalpy": -3.1, "minus_T_times_entropy": 10.6}, "the_same_rise_by_the_structures'_B3LYP-D4_kJ_per_mol": 74.8}, "rates": [{"celsius": 25, "barrier_by_ωB97M-V_kJ_per_mol": 55.1, "log10_of_the_rate_per_second_with_1_mol_per_L_of_etchant": {"ωB97M-V": 3.1, "PBE0-D3(BJ)": 1.6, "r²SCAN-D4": 2.1, "LC-ωPBE-D3(BJ)": 2.7, "CCSD(T)": 2.4, "ωB97M-V in C-PCM": 3.2}, "log10_of_the_dilute_rate_constant_from_the_separate_reactants_by_ωB97M-V_L_per_mol_s": 6.8}, {"celsius": 80, "barrier_by_ωB97M-V_kJ_per_mol": 56.9, "log10_of_the_rate_per_second_with_1_mol_per_L_of_etchant": {"ωB97M-V": 4.5, "PBE0-D3(BJ)": 3.1, "r²SCAN-D4": 3.6, "LC-ωPBE-D3(BJ)": 4.1, "CCSD(T)": 3.8, "ωB97M-V in C-PCM": 4.5}}], "net_reaction": {"about": "That bond's reaction with the neutral reagent, between separate molecules in the continuum with no explicit water, each at 1 mol/L but for water, which is pure. Against eight measured equilibria, ωB97M-V's net reactions are 28 kJ/mol (109%) too favourable for the four in which HF replaces a borate's OH, and 6 (47%) off on average for the rest.", "smiles": "C#C[Si](O)(O)O + O >> C#C + O[Si](O)(O)O", "free_energy_at_25_C_kJ_per_mol": {"ωB97M-V": -68.8, "PBE0-D3(BJ)": -60.9, "r²SCAN-D4": -66.5, "LC-ωPBE-D3(BJ)": -66.7, "CCSD(T)": -66.9, "ωB97M-V in C-PCM": -72.9}, "energy_without_thermal_terms_by_ωB97M-V_kJ_per_mol": -62.6}, "other_saddles_or_held_points": {"about": "These are the structures' own B3LYP-D4 energies, with no thermal terms, above the reactants' complex. None is on the paths above.", "list": [{"between": ["the products' complex", "an intermediate with the bond broken and a new group on the centre"], "is_a_saddle": true, "energy_kJ_per_mol": 59.9, "changing_bonds_ang": ["C–H 1.41", "O–H 1.04", "O–H 1.50", "O–H 1.20"]}]}, "starts_in_the_search": 7324, "series": ["Si(OH)₃ bound to an organic group, in which what changes is the group that leaves", "Si(OH)₃–C≡CH with each etchant"], "structures_ang": {"the separate cluster": ["C 1.731 1.353 0.964", "C 0.851 0.666 0.475", "Si -0.462 -0.362 -0.255", "O -1.790 0.532 -0.579", "O 0.041 -1.044 -1.651", "O -0.898 -1.560 0.766", "H 2.510 1.961 1.398", "H -1.710 1.332 -1.121", "H 0.880 -1.531 -1.673", "H -1.154 -1.346 1.676"], "the reactants' complex": ["C -1.770 -1.973 -1.917", "C -0.854 -1.486 -1.273", "Si 0.519 -0.723 -0.287", "O 1.078 -1.883 0.746", "O 1.794 -0.522 -1.318", "O -0.002 0.606 0.409", "O -0.014 2.828 -0.955", "O -0.994 0.552 2.813", "O 1.488 1.690 -2.919", "O -0.372 -2.082 3.064", "H -2.579 -2.403 -2.485", "H 0.555 -2.023 1.574", "H 1.718 0.235 -1.950", "H 0.487 3.484 -0.446", "H -0.015 1.989 -0.386", "H -0.430 1.108 3.372", "H -0.596 0.614 1.882", "H 0.909 1.520 -3.677", "H 0.927 2.198 -2.274", "H -1.187 -2.595 2.958", "H -0.662 -1.132 3.071"], "saddle 1": ["C 1.047 1.710 3.679", "C 0.663 1.421 2.558", "Si 0.077 0.970 0.848", "O -1.104 2.120 0.682", "O 1.523 1.164 0.065", "O -0.439 -0.575 1.132", "O 0.961 -1.409 -2.411", "O -2.310 -1.318 -0.762", "O 1.407 -2.526 0.106", "O -0.562 0.446 -1.369", "H 1.386 1.966 4.671", "H -1.592 2.047 -0.152", "H 1.423 0.951 -0.878", "H -1.142 -0.933 0.538", "H 0.381 -0.653 -2.058", "H -3.167 -0.917 -0.558", "H -1.740 -0.568 -1.151", "H 1.321 -2.195 -0.818", "H 0.833 -1.914 0.608", "H -0.720 1.193 -1.963", "H 1.753 -0.979 -2.764"], "intermediate 1": ["C 1.566 2.929 2.028", "C 1.061 2.254 1.140", "Si 0.242 1.132 -0.225", "O 1.334 -0.133 0.109", "O 0.637 2.303 -1.385", "O -1.268 1.215 0.570", "O -0.491 0.062 -1.432", "O -0.412 -2.540 -2.041", "O 0.260 -2.625 0.675", "O -2.136 -1.314 1.447", "H 2.011 3.526 2.808", "H 2.004 0.116 0.761", "H 0.396 2.028 -2.282", "H -1.259 1.796 1.345", "H -1.368 0.359 -1.710", "H -0.403 -1.561 -1.849", "H 0.343 -2.691 -2.629", "H 0.017 -2.840 -0.252", "H 0.706 -1.753 0.566", "H -1.897 -0.413 1.139", "H -1.343 -1.849 1.219"], "saddle 2": ["C 0.911 3.681 -1.502", "C 0.304 2.738 -0.982", "Si -0.965 0.776 0.120", "O -1.816 -0.454 0.830", "O -0.570 0.091 -1.350", "O -2.160 1.919 0.143", "O 0.306 0.953 1.187", "O 1.562 -1.212 2.335", "O 0.242 -2.528 -1.570", "O -0.374 -2.808 1.133", "H 1.441 4.504 -1.956", "H -1.346 -1.311 0.959", "H -0.044 0.720 -1.874", "H -1.834 2.745 -0.251", "H 0.902 1.655 0.872", "H 1.170 -0.400 1.933", "H 2.444 -1.286 1.940", "H -0.369 -2.991 -2.163", "H -0.068 -1.590 -1.564", "H -0.119 -2.841 0.183", "H 0.384 -2.363 1.578"], "the products' complex": ["C 1.616 -2.222 1.870", "C 1.496 -1.079 1.485", "Si 0.055 1.325 -1.349", "O 1.442 1.255 -2.267", "O -0.750 -0.042 -1.335", "O -0.789 2.612 -1.982", "O 0.545 1.853 0.138", "O -1.289 1.433 2.134", "O 0.717 -2.243 -1.611", "O -1.803 -0.925 0.883", "H 1.728 -3.237 2.217", "H 1.944 0.429 -2.209", "H 0.157 -1.415 -1.525", "H -1.263 2.445 -2.809", "H 1.370 -0.065 1.135", "H -0.118 1.783 0.868", "H -2.075 1.997 2.074", "H 1.124 -2.333 -0.736", "H -1.139 -1.530 1.247", "H -1.569 0.556 1.759", "H -1.398 -0.599 0.012"]}, "run_times": ["search by a learned potential (OrbMol-v2) plus a model of solvation, 2 runs (11 to 21 atoms): 298 to 1,183 s each on 16 vCPUs (AMD EPYC).", "convergence of saddles, with the descents to their ends, by B3LYP-D4 in C-PCM water, in PySCF, 4 runs (21 atoms): 455 to 730 s each on 8 vCPUs (AMD EPYC).", "relaxation of the lowest candidates by B3LYP-D4 in C-PCM water, in PySCF, 3 runs (21 atoms): 277 to 425 s each on 8 vCPUs (AMD EPYC, Intel Xeon).", "vibrations by B3LYP-D4 in C-PCM water, in PySCF, 6 runs (21 atoms): 312 to 511 s each on 16 vCPUs (AMD EPYC, Intel Xeon).", "def2-TZVPD single points in PySCF, in four functionals in SMD water, and in ωB97M-V also in C-PCM and a vacuum, 12 runs (3 to 21 atoms): 18 to 592 s each on 4 vCPUs (AMD EPYC, Intel Xeon).", "search by a learned potential (OrbMol-v2) plus a model of solvation, 4 runs (3 to 10 atoms): 10 to 208 s each on 4 vCPUs (AMD EPYC).", "relaxation of the lowest candidates by B3LYP-D4 in C-PCM water, in PySCF, 5 runs (3 to 11 atoms): 16 to 108 s each on 4 vCPUs (AMD EPYC).", "vibrations by B3LYP-D4 in C-PCM water, in PySCF, 5 runs (3 to 11 atoms): 7 to 124 s each on 4 vCPUs (AMD EPYC, Intel Xeon)."]}